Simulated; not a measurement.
{"formula": "InBO2", "space_group": "P4_1", "property": "relaxed structure and formation energy", "method": {"name": "r²SCAN", "program": "dft", "known_error": "On oxides and halides in our tests, it missed measured formation enthalpies by 0.07 eV per atom and volumes by 1% on average. Its competing phases and elements may have used any of our builds. Put on one zero, their energies agreed within 0.13 meV per atom in nine of ten, but about one magnetic run in fifty ended in another state."}, "notes": ["A learned potential took the relaxation's first steps, and DFT finished it. No distortion of lower symmetry was looked for, except any that an order of spins or orbitals brings, so the crystal may be unstable against one.", "The hull is built from a list of measured and predicted phases of these elements, in the same method. Most of those were relaxed by a learned potential and then loosely by DFT, which in a few left the potential's cell as it was.", "A label such as In1 counts that element's sites, in the structure's order.", "Our list of phases has no other structure of this formula, so none was compared.", "The gap of an oxide of Zn, Cd, In or tetravalent Sn in r²SCAN is often half the real one."], "caution": "Some of these results are doubtful; see the notes after them.", "structure": {"cell": {"a": 7.296, "c": 9.144}, "sites": [["In", "4a", -0.0103, 0.252, 0], ["In", "4a", 0.2304, 0.2884, 0.336], ["B", "4a", 0.1357, 0.4655, 0.7729], ["B", "4a", 0.394, 0.5399, 0.6053], ["O", "4a", 0.0436, 0.5437, 0.3105], ["O", "4a", 0.1957, 0.5049, 0.6336], ["O", "4a", 0.2628, 0.427, 0.8813], ["O", "4a", 0.4311, 0.4919, 0.4537]], "relaxed_in": "r²SCAN", "before_relaxation": {"source": "a calculated one from the Alexandria database", "space_group": "P4_1", "cell": {"a": 7.294, "c": 9.356}, "sites": [["In", "4a", 0.0075, 0.2435, 0], ["In", "4a", 0.2517, 0.2562, 0.3595], ["B", "4a", 0.1319, 0.4431, 0.7587], ["B", "4a", 0.3983, 0.5414, 0.6043], ["O", "4a", 0.0483, 0.591, 0.2857], ["O", "4a", 0.1991, 0.4947, 0.6258], ["O", "4a", 0.2556, 0.4199, 0.8724], ["O", "4a", 0.4468, 0.4859, 0.459]]}}, "values": {"formation_energy_eV_per_atom": -1.937, "energy_above_hull_meV_per_atom": 76, "cohesive_energy_eV_per_atom": 5.5, "band_gap_eV": 1.66, "gap_is_direct": false, "least_direct_gap_eV": 1.76, "density_g_per_cm3": 4.3, "volume_Å3_per_atom": 15.21, "magnetic_order": "none", "dimensions_of_bonding": 3, "is_polar": true, "nearest_neighbours_Å": {"B–O": 1.35, "In–O": 2.3}, "neighbours": {"In1": "3 O (1 at 2.30, 1 at 2.54 and 1 at 2.60 Å) [InO₃, with angles of 57, 82 and 105°]", "In2": "2 O at 2.32 and 2.35 Å (85° apart) [2 more O at 3.05 to 3.13 Å]", "B1": "3 O (1 at 1.35, 1 at 1.38 and 1 at 1.39 Å)", "B2": "4 O at 1.45 to 1.49 Å", "O1": "1 B at 1.35 Å and 2 In at 2.30 and 2.32 Å", "O2, O3 and O4": "2 B at 1.38 to 1.49 Å (120 to 125° apart) and 1 In at 2.35 to 2.60 Å"}, "shortest_distances_of_other_pairs_Å": {"In–B": 2.81, "In–In": 3.46}, "lowest_mixture_of_other_formulas": [{"formula": "B2O3", "space_group": "P3_121", "share_of_atoms": 0.417, "formation_energy_eV_per_atom": -2.544, "structure_is_from": "the Materials Project"}, {"formula": "InBO3", "space_group": "R-3c", "share_of_atoms": 0.417, "formation_energy_eV_per_atom": -2.287, "structure_is_from": "the Materials Project"}, {"formula": "In", "share_of_atoms": 0.167}], "energy_above_that_mixture_meV_per_atom": 76}, "notes_on_the_results": {"notes": ["The crystal's relaxation moved far from the starting structure.", "Through its 3 O, In1 shares an edge with 1 B, and corners with 1 In (In–O–In 120°) and 3 B. Through its 2 O, In2 shares corners with 1 In (In–O–In 120°) and 3 B. Through its 3 O, B1 shares an edge with 1 In, and corners with 2 In and 2 B (B–O–B 120 to 125°). Through its 4 O, B2 shares corners with 4 In and 4 B (B–O–B 120 to 125°).", "The formation energy is relative to tetragonal In, α-rhombohedral B and O₂ molecules.", "No moments survive from a start with parallel spins.", "The band gap is indirect, from X to M. The least direct gap lies at a point near k = (0.5, 0.17, 0). Here k is in the reciprocal axes of the conventional cell."]}, "run_times": {"relaxation_and_ground_state": ["The learned potential PET-MAD, first guess at the structure, which DFT may not use (32 atoms): 15 s on 4 vCPUs (AMD EPYC).", "r²SCAN single point, 2 runs (32 atoms): 14 s (96 k-points) and 15 s (36 k-points, spin-polarised) on 16 vCPUs (AMD EPYC).", "r²SCAN relaxation (32 atoms, 36 k-points, 16 steps): 34 s on 16 vCPUs (AMD EPYC).", "r²SCAN single point with band energies, 2 runs (32 atoms, 36 k-points): 12 s (bands at 18 k-points) and 18 s (bands at 32 k-points) on 16 vCPUs (AMD EPYC).", "Together these used 26 vCPU-minutes."]}}